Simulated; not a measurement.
{"formula": "Rb2MnF4", "space_group": "I4/mmm", "property": "relaxed structure and formation energy", "method": {"name": "r²SCAN+U (U = 1.7 eV on Mn)", "program": "dft", "known_error": "On oxides and halides with a U in our tests, it missed measured formation enthalpies by 0.03 eV per atom and volumes by 1% on average. Its competing phases and elements may have used any of our builds. Put on one zero, their energies agreed within 0.13 meV per atom in nine of ten, but about one magnetic run in fifty ended in another state."}, "notes": ["A learned potential took the relaxation's first steps, and DFT finished it. No distortion of lower symmetry was looked for, except any that an order of spins or orbitals brings, so the crystal may be unstable against one.", "The hull is built from a list of measured and predicted phases of these elements, in the same method. Most of those were relaxed by a learned potential and then loosely by DFT, which in a few left the potential's cell as it was.", "The energies of the metals with a U, and of O₂, F₂ and Cl₂, each have a shift that is fitted to measured formation enthalpies.", "In our tests on fluorides of Cr and Co, the method favoured the metal's higher valence by about 0.2 eV per metal atom, which bears on the energy above the hull.", "A label such as F1 counts that element's sites, in the structure's order.", "The formation energy is relative to bcc Rb, Mn's fitted energy and F₂'s fitted energy.", "The relaxed crystal is itself among the listed phases, one from the Materials Project.", "Its gap is called direct or indirect in the zone of the magnetic cell, which is twice as large as the crystal's primitive cell and folds its bands.", "In our tests on five chlorides and bromides, the gap in r²SCAN with a U was up to 1.5 eV too narrow. We have tested no fluoride, whose gap may be several eV too narrow.", "r²SCAN+U can choose the wrong magnetic order, or give one to a crystal that really has none."], "structure": {"cell": {"a": 4.235, "c": 13.855}, "sites": [["Rb", "4e", 0, 0, 0.3534], ["Mn", "2a", 0, 0, 0], ["F", "4c", 0, 0.5, 0], ["F", "4e", 0, 0, 0.1526]], "relaxed_in": "r²SCAN+U (U = 1.7 eV on Mn)", "before_relaxation": {"source": "a calculated one from the Materials Project", "space_group": "I4/mmm", "cell": {"a": 4.227, "c": 13.799}, "sites": [["Rb", "4e", 0, 0, 0.3537], ["Mn", "2a", 0, 0, 0], ["F", "4c", 0, 0.5, 0], ["F", "4e", 0, 0, 0.1527]]}}, "values": {"formation_energy_eV_per_atom": -3.006, "energy_above_hull_meV_per_atom": 0, "band_gap_eV": 3.92, "gap_is_direct": false, "least_direct_gap_eV": 4.01, "density_g_per_cm3": 4.03, "volume_Å3_per_atom": 17.75, "magnetic_order": "antiferromagnetic", "kind_of_order_is_decided_in_this_method": true, "net_moment_μB_per_formula_unit": 0.0, "dimensions_of_bonding": 3, "is_polar": false, "nearest_neighbours_Å": {"Mn–F": 2.11, "Rb–F": 2.78}, "neighbours": {"Rb": "9 F (1 at 2.78, 4 at 2.93 and 4 at 3.00 Å)", "Mn": "6 F (2 at 2.11 and 4 at 2.12 Å) [MnF₆ octahedron]", "F1": "2 Mn at 2.12 Å (180° apart) and 4 Rb at 2.93 Å", "F2": "1 Mn at 2.11 Å and 5 Rb (1 at 2.78 and 4 at 3.00 Å)"}, "shortest_distances_of_other_pairs_Å": {"Rb–Mn": 3.62}, "lowest_mixture_of_other_formulas": [{"formula": "Rb3Mn2F7", "space_group": "I4/mmm", "share_of_atoms": 0.857, "formation_energy_eV_per_atom": -3.022, "structure_is_by_analogy": true}, {"formula": "RbF", "space_group": "Fm-3m", "share_of_atoms": 0.143, "formation_energy_eV_per_atom": -2.881, "structure_is_from": "the Materials Project"}], "energy_above_that_mixture_meV_per_atom": -4}, "measured": ["Measured: density 3.987 g/cm³ (K2NiF4 type, X-ray density).", "Measured: density 3.95 g/cm³ (K2NiF4 type, 293 K, pycnometry)."], "notes_on_the_results": {"notes": ["Through its 6 F, Mn shares corners with 4 Mn (Mn–F–Mn 180°). That count leaves out Rb.", "Another structure of this formula, one built by analogy with a form of Li₂MnF₄, in space group C2/c, lies 67 meV per atom above the crystal.", "Occupations of the d shells' natural orbitals, out of 1 for each spin, with U = 1.7 eV on Mn: Mn, majority 1.00 × 3, 0.99 × 2 and minority 0.08, 0.07, 0.03 × 3."]}, "run_times": {"relaxation_and_ground_state": ["r²SCAN+U single point, 4 runs (spin-polarised): from 4 s (7 atoms, 72 k-points, light settings) to 14 s (7 atoms, 400 k-points) on 4 vCPUs, summing to 32 s.", "r²SCAN+U single point (14 atoms, 200 k-points, spin-polarised): 10 s on 16 vCPUs (Intel Xeon).", "r²SCAN+U relaxation (7 atoms, 64 k-points, spin-polarised, 6 steps): 7 s on 4 vCPUs (AMD EPYC).", "r²SCAN+U single point, 2 runs (14 atoms, 36 k-points, spin-polarised, light settings): 5 to 13 s each on 4 vCPUs.", "r²SCAN+U single point with band energies, 2 runs (14 atoms, 200 k-points, spin-polarised): 10 s (bands at 38 k-points) and 14 s (bands at 63 k-points) on 16 vCPUs (AMD EPYC).", "Together these used 13 vCPU-minutes."]}}